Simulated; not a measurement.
{"formula": "Ni5Ga3Sn2", "space_group": "Cmcm", "property": "electric field gradients and quadrupole couplings", "method": {"name": "r²SCAN", "program": "our DFT code", "known_error": "In our tests on 74 crystals, 83 quadrupole couplings of various elements lay typically 10% from the measured ones, and within 25% four times in five, though small ones can be far off."}, "notes": ["The gradients are for atoms at rest. Vzz is the tensor's principal value of largest size. A coupling is the size of eQVzz/h, for the isotope's tabulated quadrupole moment Q (Stone, IAEA, INDC(NDS)-0833, 2021). A site's number counts its element's sites in the structure's order.", "Spin–orbit coupling is left out, which can move the gradients at and beside Sn. In our tests it moved some heavy elements' by next to nothing, and Bi's in Bi₂Se₃ by over half."], "caution": "Some of these results are doubtful; see the notes after them.", "structure": {"cell": {"a": 4.077, "b": 12.188, "c": 11.346}, "sites": [["Ni", "4c", 0, 0.3377, 0.25], ["Ni", "8f", 0, 0.1585, 0.1224], ["Ni", "8f", 0, 0.4813, 0.6196], ["Ga", "4a", 0, 0, 0], ["Ga", "8f", 0, 0.3313, 0.0249], ["Sn", "4c", 0, 0.7064, 0.25], ["Sn", "4c", 0, 0.9662, 0.25]], "relaxed_in": "r²SCAN", "starting_structure": "a calculated one from the Materials Project"}, "values": {"sites": {"Ni1": {"Vzz_1e21_V_per_m2": 3.14, "asymmetry": 0.88, "isotope": "61Ni", "quadrupole_coupling_size_MHz": 12.3, "highest_NQR_line_MHz": 6.89}, "Ni2": {"Vzz_1e21_V_per_m2": -2.11, "asymmetry": 0.9, "isotope": "61Ni", "quadrupole_coupling_size_MHz": 8.25, "highest_NQR_line_MHz": 4.64}, "Ni3": {"Vzz_1e21_V_per_m2": -1.06, "asymmetry": 0.83, "isotope": "61Ni", "quadrupole_coupling_size_MHz": 4.15, "highest_NQR_line_MHz": 2.3}, "Ga1": {"Vzz_1e21_V_per_m2": 12.6, "asymmetry": 0.35, "Vzz_axis": "at 77° to its shortest bond (to Ni)", "isotope": "69Ga", "quadrupole_coupling_size_MHz": 52.1, "highest_NQR_line_MHz": 26.6}, "Ga2": {"Vzz_1e21_V_per_m2": -8.09, "asymmetry": 0.73, "Vzz_axis": "towards a neighbouring Ni", "isotope": "69Ga", "quadrupole_coupling_size_MHz": 33.4, "highest_NQR_line_MHz": 18.1}, "Sn1": {"Vzz_1e21_V_per_m2": -17.7, "asymmetry": 0.36}, "Sn2": {"Vzz_1e21_V_per_m2": -15.3, "asymmetry": 0.3}}}, "ground_state": {"method": "r²SCAN", "program": "our DFT code", "energy_above_hull_meV_per_atom": 25, "magnetic_order": "none"}, "notes_on_the_results": {"notes": ["By Löwdin's projections, Ga1's p orbital along the axis of Vzz holds 0.63 electrons, and the two across it 0.89 each on average; Ga2's p orbital along the axis of Vzz holds 0.88 electrons, and the two across it 0.72 each on average. These counts move charge from anions to cations, so they compare only between sites with like neighbours, and to about 0.03 electron. In our tests such counts followed large changes of a gradient, but not always those of about 10%.", "The gradient at Ni1, Ni2 and Ni3 is less sure than the known error says. In our repeats of gradients over 0.3 × 10²¹ V/m² that passed our other checks, our DFT code's and VASP's sizes differed by over a quarter at 17 of 48 sites of Ni and 12 of 44 of Ir, against 4% of all others.", "At Ni1, Ni2, Ni3, Sn1 and Sn2, a coarser mesh of k-points may change the gradient by up to a quarter, or by 0.04 × 10²¹ V/m² where it is small.", "Where the asymmetry is near 1, Vzz's sign and axis say little."]}, "run_times": {"this_property": ["Our DFT code, r²SCAN single point with electric field gradients, 2 runs (20 atoms): 28 s (288 k-points) and 64 s (800 k-points) on 16 vCPUs (AMD EPYC).", "Our DFT code, r²SCAN single point (20 atoms, 288 k-points): 38 s on 16 vCPUs (AMD EPYC).", "Together these used 35 vCPU-minutes."]}}